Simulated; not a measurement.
{"title": "Selective deposition: a molecule's loss from a full layer of tBuCOOH [pivalic acid] on bare TiN(100), by heat", "notation": "A star marks what is bound to the surface. Where an atom or a bond is called the face's, it may be the layer's.", "scope": "Only a few sorts of loss were searched, and “the by-product” is whatever leaves the layer. The molecule's going back as it came isn't among them. What a scission leaves on the metal wasn't followed further. No other isomer of what leaves was searched.", "series": [{"series": "Selective deposition: a molecule's loss from a layer of tBuCOOH [pivalic acid] on each surface, by heat", "what_changes": "the surface"}, {"series": "Selective deposition: a molecule's loss from a layer of each inhibitor on bare TiN(100), by heat", "what_changes": "the inhibitor"}], "method": {"slab": "The slab was cut from the bulk crystal, with 4 atomic layers. The lowest 2 are held at the bulk's places. Its pattern was then repeated in a wider cell. It carries a layer of C₅H₉O₂ from tBuCOOH, held by O–Ti bonds (tBuCOOH → C₅H₉O₂* + ½ H₂), with 7 in the cell, or 3.9 per nm². Learned potentials proposed that packing, and it's full by our own criterion. For each sort of loss up to three molecules were tried, from the half that the potential finds better held (or the nearest pairs, for a disulfide), and the easiest is given. A weaker one may go sooner, and the last ones later. For this record DFT relaxed all but the 80 held atoms of the slab's 272 (Ti₈₀C₃₅H₆₃N₈₀O₁₄), in a periodic cell of 13.36 by 13.36 Å at 90° (1.78 nm²) that is 27.5 Å high.", "dft": "Plane-wave PAW DFT, with a cutoff of 540 eV (around which the plane waves fade out), a 2×2 mesh of k-points shifted from Γ by 0.5 and 0.5 of a step, Gaussian smearing of 0.2 eV and a dipole correction. Each gas is one molecule in a box, at the same cutoff. Structures were converged on r²SCAN+rVV10's own forces, to 0.03 eV/Å unless a doubt says otherwise, by our optimiser, in which a learned potential only chooses the next point. Each energy is then a single point with a search for lower electronic states, magnetic ones included. The values in optB88-vdW, rev-vdW-DF2 and RPBE are such single points on r²SCAN+rVV10's structures, and not those methods' own minima or saddles. RPBE has no dispersion term, so can put a state that dispersion binds, as it does a large adsorbed molecule, far too high.", "search_for_reactions": "The sorts of reaction were chosen by rule, from the molecule's groups and the face's sites. Each was searched with the potential PET-MAD (PET-MAD-S 1.6, learned from r²SCAN without spin), with D3(BJ) added, from many conformers at a few sites of each kind, by climbing from half-made bonds and by driving them. DFT followed the likeliest paths of the likeliest sorts, going by their tops and by how firmly their products are held. A product is its own path's, and a lower one may lie at another site. A saddle has a negative curvature in DFT, and was followed down on both sides. No barrier was searched for between the layer and a path's own start. A lower path, or another reaction altogether, may exist.", "warnings": "The optimiser's points go through the program's interface for dynamics, which can warn of a trajectory's energy whenever the search jumps to an unrelated structure. A real change of electronic state at a given structure shows against its single point, and is then listed as a doubt.", "states": "All of these are r²SCAN+rVV10's, unless a key names another method. An atom's number is its place in the cell, and a bonded neighbour is any atom within about 1.3 times the sum of the covalent radii, which at a saddle can be a mere contact. Energies count from the surface before the step, with any arriving gas far away. An imaginary wavenumber is from DFT's curvature along a direction that the optimiser's model gave, so its size is a lower limit. Atoms' moments are Hirshfeld's. The dipole is the whole cell's, and is positive where its positive end is on top. Lists of vibrations hold the other atoms still, and so can give a smaller imaginary one. Positions are those of the molecule and the atoms that hold it, with the vacuum along +z."}, "known_errors": ["This method's transition states missed our check against measurements: r²SCAN+rVV10 put 18 of 19, mostly of small molecules on silicon and metals, lower against the gas than experiments do, and was off by 0.38 eV on average (76% of their mean size, or 3.7 decades in a rate at 250 °C), and rev-vdW-DF2 by 0.30 eV (59%). A second check judged r²SCAN+rVV10's mean errors by pass marks that we fixed beforehand. Its measurements are mostly of small molecules, and its desorptions mostly of weakly bound ones, near 200 K. The 55 free-energy barriers to desorption from metals were 22% off, mostly too high, which passes, but is no better than guessing one value for all (rev-vdW-DF2 was 30% off, mostly too low, and misses). Without Au and Ag r²SCAN+rVV10's error is 32%, which would miss. The 31 on bare oxides and graphite were 18% off, which passes (rev-vdW-DF2 was 29% off, and misses). The 20 prefactors of desorption were 1.5 decades off, mostly too high, which only just passes, but is no better than guessing one value for all. The 16 free-energy barriers to a first reaction on metals were 26% off, mostly too low, which misses (rev-vdW-DF2 was 26% off, mostly too low, and misses). The 14 free-energy barriers to a layer's decomposition on metals were 51% off, mostly too high, which misses, and is no better than guessing one value for all (rev-vdW-DF2 was 50% off, and misses). The worst was four times too high, in a perfect layer that left its fragments no free site, and 3 more layers gave no value. The 10 chances that a precursor reacts at a collision were 4.2 decades off, too high in 8, which misses, and is no better than guessing one value for all (rev-vdW-DF2 was 4.0 decades off, too high in 8, and misses). About half of those references are our estimates from the dose that saturates a face, whereas the calculation is for its best site. The 12 chances that H₂ or CH₄ reacts at a collision with a metal were 1.6 decades off, too high in 12, which passes (rev-vdW-DF2 was 1.0 decades off, too high in 10, and passes). The 43 full layers' densities were 27% off, which misses. On metals the outcome was right for 42 of 43 molecules that react on heating, and 18 of 27 that leave whole, which misses. Another 5 of its slowest cases hadn't ended. No rate was checked for a precursor of Mo, Ru or Hf, on a native oxide, or for any precursor on a layer.", "Outside the rates, energies are electronic ones, extrapolated to no smearing, with no zero-point, thermal or entropy terms and no spin–orbit coupling. They hold for this slab and coverage, and the slab's size wasn't varied for this case.", "The layer is one small, perfect patch, and its neighbours' rearranging adds noise to every energy. A molecule beside a gap, a step or an earlier loss may go much sooner. One that has made further bonds to the face or to its neighbours, which this layer leaves out, may go much later.", "These are calculated steps on ideal slabs, and no forecast of whether or where a film grows, even where the methods agree. A rule that we built on such steps called 22 of 50 published cases of selective deposition rightly (44%), where always saying “no selectivity” gets 25."], "doubts": ["An acid's layer on a metal may also decompose by C–H scission, which wasn't searched, and so may go far sooner than this.", "Some of these results are doubtful; see the notes after them."], "reactions": [{"sort": "C–O scission", "equation": "C₅H₉O₂* → C₅H₉O* + O*", "reacting_bonds": {"where_the_path's_search_began": "with the C brought to a Ti atom bonded to five N and one O, for the first molecule that was tried", "bonds_to_break": ["C197–O198"], "pairs_that_the_search_drew_together": ["C197–Ti127"]}, "outcome": "One saddle was found on the path.", "values": [{"quantity": "energy of the highest saddle, from the surface before it", "eV": {"optB88-vdW": 1.91, "rev-vdW-DF2": 2.03, "RPBE": 2.22}}, {"quantity": "reaction energy with all the products on the surface, from the surface before it"}], "states": [{"state": "the path's start", "is": "a minimum", "energy_eV": 0.0, "lengths_Å": {"C197–O198": 1.26, "C197–Ti127": 2.94}}, {"state": "the saddle", "is": "a saddle", "lengths_Å": {"C197–O198": 1.96, "C197–Ti127": 2.05}, "imaginary_wavenumber_per_cm": 241, "bonded_neighbours_Å": {"Ti127": "O199 2.02, C197 2.05, N145 2.12, N149 2.13, N150 2.20, N144 2.20, N107 2.42", "C197": "O199 1.26, C194 1.51, Ti127 2.05", "O198": "Ti132 1.71"}, "bader_charges_e": {"Ti127": 1.94, "C197": 0.66, "O198": -0.95}, "work_function_eV": 3.24, "dipole_e_Å": -0.74}, {"state": "the path's end", "is": "a minimum", "energy_eV": 1.86, "lengths_Å": {"C197–O198": 2.65, "C197–Ti127": 2.05}, "bonded_neighbours_Å": {"Ti127": "C197 2.05, O199 2.09, N145 2.11, N149 2.12, N144 2.17, N150 2.21, N107 2.37", "C197": "O199 1.24, C194 1.50, Ti127 2.05", "O198": "Ti132 1.65"}, "bader_charges_e": {"Ti127": 1.94, "C197": 0.63, "O198": -0.97}, "work_function_eV": 3.24, "dipole_e_Å": -0.74}], "vibrations_at_its_top": {"method": "r²SCAN+rVV10, harmonic, with imaginary wavenumbers written as negative", "moving_atoms": "CHO", "zero_point_energy_less_the_reactants_eV": -0.08, "wavenumbers_per_cm": [2866, 1259, 1206, 1064, 855, 747, 400, 259, -189]}, "positions_Å": {"the saddle": "N107 9.34 1.34 10.27; Ti127 9.37 1.31 12.69; Ti132 10.70 -1.31 12.70; N144 7.31 2.01 12.37; N145 10.02 3.30 12.35; N149 8.69 -0.66 12.26; N150 11.42 0.66 12.22; C194 10.89 1.27 15.80; C197 10.04 0.94 14.59; O198 10.61 -0.93 14.36; O199 8.78 1.02 14.60", "the path's end": "N107 9.34 1.34 10.28; Ti127 9.35 1.33 12.65; Ti132 10.72 -1.33 12.75; N144 7.30 2.01 12.35; N145 10.02 3.31 12.34; N149 8.70 -0.65 12.29; N150 11.41 0.66 12.25; C194 10.80 1.38 15.83; C197 9.94 1.24 14.61; O198 10.78 -1.27 14.40; O199 8.70 1.23 14.63"}}, {"sort": "C–C scission", "outcome": "DFT joined no sound path from the reactants to the product. Nor did it find a saddle near the proposed top.", "doubts": ["Some of these results are doubtful; see the notes after them."], "values": [{"quantity": "energy of the constrained top, from the surface before it", "eV": {"optB88-vdW": 3.2, "rev-vdW-DF2": 3.17, "RPBE": 2.07}}, {"quantity": "reaction energy with all the products on the surface, from the surface before it"}, {"quantity": "reaction energy with the by-product in the gas, from the surface before it"}, {"quantity": "desorption energy of the by-product, which includes the surface's relaxation afterwards, with no barrier searched for", "eV": {"r²SCAN+rVV10": 0.22, "optB88-vdW": 0.24, "rev-vdW-DF2": 0.16, "RPBE": -0.12}, "agreement": "The slab's 3 methods with dispersion agree on the sign, and span 0.08 eV, or 36% of r²SCAN+rVV10's value. RPBE, without dispersion, has the opposite sign to r²SCAN+rVV10."}], "notes": ["Where two minima follow each other on the path, the saddle between them wasn't located. They can differ in conformation or in bonding."], "states": [{"state": "the constrained top", "lengths_Å": {"C197–C194": 3.15, "C194–Ti127": 4.89, "O198–Ti132": 6.57, "O199–Ti127": 7.17}, "bonded_neighbours_Å": {"C194": "C195 1.49, C193 1.49, C196 1.49", "C197": "O199 1.16, O198 1.16", "O198": "C197 1.16", "O199": "C197 1.16"}, "bader_charges_e": {"Ti127": 1.87, "Ti132": 1.86, "C194": -0.03, "C197": 2.34, "O198": -1.19, "O199": -1.18}, "moments_muB": {"cell": 0.99, "Ti127": 0.0, "Ti132": 0.0, "C194": 0.59, "C197": 0.0, "O198": 0.0, "O199": 0.0}, "work_function_eV": 3.04, "dipole_e_Å": -0.53}, {"state": "the path's end", "is": "a minimum", "energy_eV": 2.62, "lengths_Å": {"C197–C194": 5.49, "C194–Ti127": 4.01, "O198–Ti132": 8.6, "O199–Ti127": 8.54}, "bonded_neighbours_Å": {"Ti127": "N107 2.01, N149 2.09, N145 2.10, N144 2.11, N150 2.12", "C194": "C196 1.49, C193 1.49, C195 1.49", "C197": "O199 1.16, O198 1.16", "O198": "C197 1.16", "O199": "C197 1.16"}, "bader_charges_e": {"Ti127": 1.87, "Ti132": 1.86, "C194": -0.02, "C197": 2.34, "O198": -1.18, "O199": -1.18}, "moments_muB": {"cell": 0.95, "Ti127": 0.0, "Ti132": 0.0, "C194": 0.59, "C197": 0.0, "O198": 0.0, "O199": 0.0}, "work_function_eV": 3.02, "dipole_e_Å": -0.52}, {"state": "the surface after the step", "is": "a minimum", "lengths_Å": {"C194–Ti127": 4.01}, "bonded_neighbours_Å": {"Ti127": "N107 2.01, N149 2.09, N145 2.10, N144 2.11, N150 2.12", "C194": "C196 1.49, C193 1.49, C195 1.49"}, "bader_charges_e": {"Ti127": 1.87, "Ti132": 1.86, "C194": -0.02}, "moments_muB": {"cell": 0.95, "Ti127": 0.0, "Ti132": 0.0, "C194": 0.59}, "work_function_eV": 3.01, "dipole_e_Å": -0.5}], "notes_on_the_results": {"doubts": ["Its top is no saddle, but a structure on the way that stands in for one, so it's rough.", "A lower electronic state turned up at intermediate 2 and the path's end, and was relaxed there. The path itself was followed in a higher one.", "At the saddle none of the step's own bonds is clearly forming or breaking: each is either well beyond a bond's length or little changed by the unstable mode, in which O199 moves most. So it's either a very loose saddle or that of another motion on the way, such as a group's turning. Values that rest on it are this path's, and a better path may lie lower.", "The single point of the saddle, whose energy is the one used, lies 0.40 eV below the run that made its structure, so the two are probably in different electronic states.", "The program warned of the electronic state or energy of intermediate 2 (density in vacuum)."]}}], "rates": {"about": "Rates are by transition-state theory, from each named method's energies on r²SCAN+rVV10's structures, with a value for each temperature. The spread is the range of the methods' logarithms. rev-vdW-DF2 and optB88-vdW are close kin, so their agreement shows little. Gases are ideal, with their translation, rigid rotation, symmetry number and spin. Calculated vibrations are r²SCAN+rVV10's harmonic ones, of the whole molecule and of the surface's light atoms that it engages. A small imaginary one counts as real, and any under 50 cm⁻¹ is raised to that. Estimated vibrations come from a rule of ours, which turns a gas's rigid motions into soft vibrations and is fitted to calculated ones, so their prefactors are only typical ones. On 919 calculated states, most of them outside that fit, it misses the free energy's thermal part by 12% on average (about 13-fold in a rate at 280 °C), and by far more with bulky ligands, so it's shifted to match a like calculated state where there is one. Every site is taken to cover 0.2 nm², to match the calculated one, to ignore its neighbours and to trap each molecule that strikes it while it's empty. Desorption follows from that by detailed balance. “At once” marks a constant over kT/h, about 10¹³ s⁻¹, where this theory fails and no spread is given. A reaction's rate is how fast an unreacted site is converted for good, if that were its only reaction. A product can fall back until its by-product leaves, or until a further step uses it up, which is assumed to take a second. Only the time that a site spends unreacted is counted, so a rate can exceed that step's. A layer's group that leaves as a molecule counts as lost only once it's in the gas. Tunnelling, other conformers and a weakly bound molecule's free gliding are left out, so the spread isn't the whole error. These are single steps on an ideal face, and not rates of growth.", "celsius": [150, 250, 350, 450], "reactions": [{"equation": "C₅H₉O₂* → C₅H₉O* + O*", "note": "By r²SCAN+rVV10 at 150 °C its product mostly falls back, so its rate rests on the assumed further step, and would be higher if that is quicker, as when its parts move apart on the metal or one of them desorbs.", "vibrations": "calculated and estimated", "over_its_transition_state": {"log10_prefactor_per_second_at_250_C": 13.3, "arrhenius_activation_energy_eV_at_250_C": {"r²SCAN+rVV10": 1.94, "rev-vdW-DF2": 1.99, "optB88-vdW": 1.87}, "log10_rate_constant_per_second": {"rev-vdW-DF2": [-2.7, -0.5], "optB88-vdW": [-9.0, -4.7, -1.8, 0.3]}}, "log10_reverse_rate_constant_per_second": {"rev-vdW-DF2": [11.8], "optB88-vdW": [11.4, 11.8]}, "log10_rate_of_first_reaching_its_product_per_site_per_second": {"rev-vdW-DF2": [-2.7, -0.5], "optB88-vdW": [-9.0, -4.7, -1.8, 0.3]}, "log10_rate_per_site_per_second_if_it_were_the_only_reaction": {"rev-vdW-DF2": [-22.1, -17.9, -15.1, -13.0], "optB88-vdW": [-20.4, -16.5, -13.9, -12.0]}}, {"note": "A constrained structure stands in for its transition state, so its rate is rough.", "vibrations": "estimated", "over_its_transition_state": {"log10_prefactor_per_second_at_250_C": 13.3, "arrhenius_activation_energy_eV_at_250_C": {"r²SCAN+rVV10": 3.3, "rev-vdW-DF2": 3.13, "optB88-vdW": 3.15}, "log10_rate_constant_per_second": {"rev-vdW-DF2": [-23.9, -16.8, -12.0, -8.5], "optB88-vdW": [-24.2, -17.0, -12.2, -8.6]}}, "log10_reverse_rate_constant_per_second": {"rev-vdW-DF2": [3.9, 5.7, 7.0, 7.9], "optB88-vdW": [3.8, 5.6, 6.9, 7.8]}, "desorption_of_its_by_product": "at once", "log10_rate_per_site_per_second_if_it_were_the_only_reaction": {"rev-vdW-DF2": [-23.9, -16.8, -12.0, -8.5], "optB88-vdW": [-24.2, -17.0, -12.2, -8.6]}}]}, "notes_on_the_results": {"doubts": ["The layer is crowded, in that its weakest molecule gains 1.5 eV less than a lone one in r²SCAN+rVV10. Any one molecule's loss can relieve that, so a fast loss may only thin the layer.", "In C₅H₉O₂* → C₅H₉O* + O* nothing was followed to the gas. Its products lie where the path ended, which may be far above their lowest places. So the molecule may decompose nearly as fast as it crosses that top."]}, "run_times": ["r²SCAN+rVV10 relaxation, with the learned potential PET-MAD choosing the steps (272 atoms): 241 s on 16 vCPUs (AMD EPYC).", "r²SCAN+rVV10 single point, with a search for lower electronic states, 6 runs (272 atoms): 1,538 to 5,593 s each on 16 vCPUs (Intel Xeon).", "search for the step's paths with the learned potential PET-MAD and D3(BJ), 2 runs (272 atoms): 4,533 to 21,495 s each on 32 vCPUs (AMD EPYC, Intel Xeon).", "r²SCAN+rVV10 search for saddles and their ends in the DFT code, with the learned potential PET-MAD choosing the steps, 2 runs (272 atoms): 3,644 to 26,568 s each on 16 vCPUs (Intel Xeon).", "a run of the DFT code that needed more memory, 3 runs (272 atoms): 714 to 2,385 s each on 16 vCPUs (AMD EPYC, Intel Xeon).", "r²SCAN+rVV10 single point, with a search for lower electronic states, 7 runs (269 to 272 atoms): 427 to 1,891 s each on 32 vCPUs (AMD EPYC, Intel Xeon).", "r²SCAN+rVV10 search for saddles and their ends in the DFT code, with the learned potential PET-MAD choosing the steps (272 atoms): 54,655 s on 32 vCPUs (Intel Xeon).", "r²SCAN+rVV10 relaxation, with the learned potential PET-MAD choosing the steps, 3 runs (269 to 272 atoms): 666 to 1,961 s each on 32 vCPUs (AMD EPYC, Intel Xeon).", "r²SCAN+rVV10 relaxation of a molecule in the DFT code, with the learned potential PET-MAD choosing the steps (3 atoms): 51 s on 8 vCPUs (Intel Xeon).", "r²SCAN+rVV10 single point of a molecule in the DFT code, with a search for lower electronic states (3 atoms): 35 s on 8 vCPUs (Intel Xeon).", "r²SCAN+rVV10 search near a path's top in the DFT code, with the learned potential PET-MAD choosing the steps (272 atoms): 1,451 s on 32 vCPUs (AMD EPYC).", "rev-vdW-DF2 single point, with a search for lower electronic states (272 atoms): 321 s on 32 vCPUs (AMD EPYC).", "optB88-vdW single point, with a search for lower electronic states (272 atoms): 562 s on 32 vCPUs (Intel Xeon).", "RPBE single point, with a search for lower electronic states (272 atoms): 252 s on 32 vCPUs (AMD EPYC).", "rev-vdW-DF2 single point of a molecule in the DFT code, with a search for lower electronic states (3 atoms): 16 s on 8 vCPUs (Intel Xeon).", "optB88-vdW single point of a molecule in the DFT code, with a search for lower electronic states (3 atoms): 15 s on 8 vCPUs (Intel Xeon).", "RPBE single point of a molecule in the DFT code, with a search for lower electronic states (3 atoms): 10 s on 8 vCPUs (Intel Xeon).", "rev-vdW-DF2 single point, with a search for lower electronic states (272 atoms): 1,365 s on 16 vCPUs (Intel Xeon).", "optB88-vdW single point, with a search for lower electronic states (272 atoms): 604 s on 16 vCPUs (AMD EPYC).", "RPBE single point, with a search for lower electronic states (272 atoms): 723 s on 16 vCPUs (AMD EPYC).", "rev-vdW-DF2 single points on 3 structures in the DFT code, with a search for lower electronic states (272 atoms): 726 s on 32 vCPUs (AMD EPYC).", "optB88-vdW single points on 3 structures in the DFT code, with a search for lower electronic states (272 atoms): 699 s on 32 vCPUs (AMD EPYC).", "RPBE single points on 3 structures in the DFT code, with a search for lower electronic states (272 atoms): 2,507 s on 32 vCPUs (Intel Xeon).", "rev-vdW-DF2 single points on 2 structures in the DFT code, with a search for lower electronic states (272 atoms): 1,418 s on 16 vCPUs (Intel Xeon).", "optB88-vdW single points on 2 structures in the DFT code, with a search for lower electronic states (272 atoms): 1,534 s on 16 vCPUs (AMD EPYC).", "RPBE single points on 2 structures in the DFT code, with a search for lower electronic states (272 atoms): 1,951 s on 16 vCPUs (Intel Xeon).", "r²SCAN+rVV10 force constants by finite differences in the DFT code, 4 runs (272 atoms): 562 to 6,340 s each on 16 vCPUs (AMD EPYC, Intel Xeon)."]}